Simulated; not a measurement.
{"formula": "ZrTiAu4", "space_group": "P4/mmm", "property": "magnetic ground state among collinear orders", "method": {"name": "r²SCAN", "program": "dft", "known_error": "On metals with no moment on V to Ni or in an f shell in our tests, it told rightly whether a magnet has a net moment or is an antiferromagnet in 4 of 7, gave moments to 7 of 18 that have no magnetic order, and made weak magnets' moments several times too large. Its competing phases and elements may have used any of our builds. Put on one zero, their energies agreed within 0.13 meV per atom in nine of ten, but about one magnetic run in fifty ended in another state."}, "notes": ["The moments are spins alone, and a site's is that within a sphere whose radius is about 0.4 of its atom's shortest bond.", "A label such as Au2 counts that element's sites, in the structure's order.", "The values with spin–orbit coupling rest on a further run, with no atom moved and the spins started along c. All the others leave it out.", "The polarisation is averaged over about 0.1 eV.", "r²SCAN can give a metal moments that are too large, or that the real one lacks, and can choose the wrong order."], "caution": "Some of these results are doubtful; see the notes after them.", "values": {"magnetic_order": "ferromagnetic", "kind_of_order_is_decided_in_this_method": true, "net_moment_μB_per_formula_unit": 0.34, "magnetisation_T": 0.037, "site_moments_μB": {"Zr": -0.23, "Ti": 0.64, "Au2": -0.03}, "spin_polarisation_at_fermi_level_percent": 33, "with_spin_orbit": {"sizes_of_spin_moments_μB": {"Zr": 0.2, "Ti": 0.64}, "net_spin_moment_μB_per_formula_unit": 0.4}, "without_it_on_the_same_k_points": {"sizes_of_spin_moments_μB": {"Zr": 0.23, "Ti": 0.66}, "net_spin_moment_μB_per_formula_unit": 0.39}, "list_of_orders": [{"order": "parallel spins", "energy_meV_per_magnetic_atom": 0}, {"order": "spins opposed in none of the Zr–Zr pairs at 3.51 Å, none of the Ti–Ti pairs at 3.51 Å and half of the Ti–Zr pairs at 5.01 Å", "energy_meV_per_magnetic_atom": 6.7}, {"order": "spins opposed in 1/4 of the Zr–Zr pairs at 3.51 Å, 1/4 of the Ti–Ti pairs at 3.51 Å and 3/4 of the Ti–Zr pairs at 5.01 Å", "energy_meV_per_magnetic_atom": 17.1}]}, "structure": {"cell": {"a": 3.511, "c": 8.697}, "sites": [["Zr", "1a", 0, 0, 0], ["Ti", "1d", 0.5, 0.5, 0.5], ["Au", "2g", 0, 0, 0.3393], ["Au", "2h", 0.5, 0.5, 0.1734]], "relaxed_in": "r²SCAN", "starting_structure": "a calculated one from the Alexandria database"}, "ground_state": {"method": "r²SCAN", "program": "dft", "energy_above_hull_meV_per_atom": 12}, "notes_on_the_results": {"notes": ["By their coarse meshes of k-points, the list's energies can be several meV off.", "This is the lowest state found from nine collinear starts. The list's distances and energies, per Ti, are from rougher runs with fewer k-points, on the structure relaxed from parallel spins. An order that turns over less often, as with two layers up and two down, or unevenly, as with one spin in four, lies closer to parallel spins, at +5.4 meV per Ti with the full k-points, but isn't counted as the best other state. The list leaves out further states, from +32 up."]}}